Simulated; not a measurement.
{"formula": "Sc3In2", "space_group": "R-3m", "property": "relaxed structure and formation energy", "method": {"name": "r²SCAN", "program": "dft", "known_error": "On alloys and other crystals with few anions or none in our tests, it missed measured formation enthalpies by 0.05 eV per atom and volumes by 1.5% on average. Its competing phases and elements may have used any of our builds. Put on one zero, their energies agreed within 0.13 meV per atom in nine of ten, but about one magnetic run in fifty ended in another state."}, "notes": ["A learned potential took the relaxation's first steps, and DFT finished it. No distortion of lower symmetry was looked for, except any that an order of spins or orbitals brings, so the crystal may be unstable against one.", "The hull is built from a list of measured and predicted phases of these elements, in the same method. Most of those were relaxed by a learned potential and then loosely by DFT, which in a few left the potential's cell as it was.", "In our tests the cohesive energies of 22 transition metals missed by 0.4 eV per atom on average, and a compound carries its elements' errors in proportion.", "The states at the Fermi level are averaged over about 0.1 eV.", "A label such as Sc1 counts that element's sites, in the structure's order.", "The formation energy is relative to hcp Sc (ferromagnetic in r²SCAN, unlike the real metal; the moments lower that metal by about 40 meV per Sc atom) and tetragonal In."], "structure": {"cell": {"a": 4.935, "c": 16.292}, "sites": [["Sc", "3a", 0, 0, 0], ["Sc", "6c", 0, 0, 0.2075], ["In", "6c", 0, 0, 0.4087]], "relaxed_in": "r²SCAN", "before_relaxation": {"source": "a calculated one from the Alexandria database", "space_group": "R-3m", "cell": {"a": 4.955, "c": 16.26}, "sites": [["Sc", "3a", 0, 0, 0], ["Sc", "6c", 0, 0, 0.2072], ["In", "6c", 0, 0, 0.408]]}}, "values": {"formation_energy_eV_per_atom": -0.461, "energy_above_hull_meV_per_atom": 48, "cohesive_energy_eV_per_atom": 3.84, "band_gap_eV": 0.0, "states_at_fermi_level_per_eV_per_atom": 0.86, "unenhanced_sommerfeld_coefficient_mJ_per_K2_per_mol_of_atoms": 2.03, "density_g_per_cm3": 5.28, "volume_Å3_per_atom": 22.91, "magnetic_order": "none", "dimensions_of_bonding": 3, "is_polar": false, "nearest_neighbours_Å": {"Sc–In": 2.97}, "neighbours": {"Sc1": "6 In at 3.10 Å and 8 Sc (2 at 3.38 and 6 at 3.51 Å)", "Sc2": "7 In (3 at 2.97, 1 at 3.28 and 3 at 3.57 Å) and 7 Sc (3 at 3.14, 1 at 3.38 and 3 at 3.51 Å)", "In": "10 Sc at 2.97 to 3.57 Å and 1 In at 2.98 Å"}, "lowest_mixture_of_other_formulas": [{"formula": "Sc2In", "space_group": "P6_3/mmc", "share_of_atoms": 0.6, "formation_energy_eV_per_atom": -0.477, "structure_is_from": "the Materials Project"}, {"formula": "ScIn", "space_group": "P4/mmm", "share_of_atoms": 0.4, "formation_energy_eV_per_atom": -0.556, "structure_is_from": "the Materials Project"}], "energy_above_that_mixture_meV_per_atom": 48}, "notes_on_the_results": {"notes": ["Another structure of this formula, one built by analogy with a form of Sc₃Ga₂, in space group I4/mcm, lies 19 meV per atom below the crystal. That structure has a formation energy of −0.479 eV per atom and 23.7 Å³ per atom, and is listed with 40 atoms in its primitive cell. On its own mesh of k-points, that structure's gap is zero in r²SCAN.", "No lower state came from starting with parallel or opposed spins. The first, coarse run had moments, which died in the relaxation."]}, "run_times": {"relaxation_and_ground_state": ["The learned potential PET-MAD, first guess at the structure, which DFT may not use (5 atoms): 11 s on 4 vCPUs (Intel Xeon).", "r²SCAN single point, 15 runs: from 5 s (5 atoms, 400 k-points, light settings) to 17 s (10 atoms, 200 k-points, spin-polarised, light settings) on 4 vCPUs, summing to 2.7 min.", "r²SCAN single point, 2 runs (10 atoms, 200 k-points, spin-polarised, light settings): 11 s each on 16 vCPUs (AMD EPYC).", "r²SCAN relaxation, 2 runs (5 atoms, 432 k-points, spin-polarised, 6 steps): 10 to 12 s each on 16 vCPUs (AMD EPYC).", "r²SCAN single point with band energies (5 atoms, 448 k-points, bands at 196 k-points): 14 s on 4 vCPUs (AMD EPYC).", "Together these used 24 vCPU-minutes."]}}